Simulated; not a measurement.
{"material": "amorphous Zr₇₉Nb₂₁ oxide", "family": "amorphous high-κ oxides", "design": {"base": "Zr", "second": "Nb", "second_percent": 21, "third": null, "third_percent": 0, "fourth": null, "fourth_percent": 0, "nitrogen": 0}, "nominal_atomic_percent": {"Nb": 6.76, "O": 67.79, "Zr": 25.44}, "method": "One cell of this glass, which learned potentials quenched from the melt and DFT then relaxed. One cell's values scatter about the glass's. Springs kept the hot anions from pairing. So fast a quench leaves more disorder than a real glass has, and the composition may really crystallise or unmix. VASP then calculated the cells in r²SCAN+rVV10 at one k-point, without spin. A cell counts as relaxed if no force is over 0.15 eV/Å. A learned potential proposes how the ions follow a strain or a field, and directions in which it slides are pinned. That can leave one cell's modulus a fifth too high. The moduli are Voigt's averages, an upper bound. Neighbours are counted within 1.32 times the cation's usual distance to its three nearest anions, and their means are over the cations. The mean bond length averages each kind of bond's median. The formation energy is from the elements' crystals and molecules, whose runs had their own cutoff and k-meshes, with no correction. The electrons' responses are plain r²SCAN's. The spectrum is of independent electrons on a finer mesh, with the empty bands raised by HSE06's shift. Tauc's line is fitted where α is 30,000 to 200,000 per cm, and no gap is given where it ends well below the cells' lowest transitions. The index is at 633 nm, from ε∞ in a finite field, with that spectrum's dispersion.", "check_against_measurements": {"summary": "Against measurements on dense films and bulk glasses of oxides and oxynitrides, this method's mean error, and its root-mean-square error in a change, were: density 1% low and 5% (45 cases); Young's modulus 18% low and 21% (29 cases); index 1% high and 3% (34 cases); dielectric constant κ 3% low and 37% (76 cases); Tauc gap 13% low and 23% (31 cases, and 1 with no value). Over amorphous materials of all sorts, they were 1% high and 2% for 50 bond lengths, and 1% high and 13% for 53 coordination numbers. No formation energy or thermal conductivity was compared.", "properties": {"density": {"bar": "met", "least_change_taken_as_resolved": "12%"}, "Young's modulus": {"bar": "missed, with an error in a change of 21% (23% among films), against a bar of 11% and 64% for predicting no change", "least_change_taken_as_resolved": "26%"}, "refractive index": {"bar": "missed, with an error in a change of 4.1% among films, against a bar of 3.5% and 19% for predicting no change", "least_change_taken_as_resolved": "7%"}, "dielectric constant κ": {"bar": "missed, with an error in a change of 37% (45% among films), against a bar of 15% and 90% for predicting no change", "least_change_taken_as_resolved": "57%"}, "Tauc gap": {"bar": "missed, with an error in a change of 23%, against a bar of 9% and 39% for predicting no change", "least_change_taken_as_resolved": "26%"}, "mean bond length": {"bar": "missed, with an error in a change of 2.7% among films, against a bar of 2% and 22% for predicting no change", "least_change_taken_as_resolved": "4%"}, "mean coordination number": {"bar": "missed, with an error in a change of 13% (15% among films), against a bar of 10% and 69% for predicting no change", "least_change_taken_as_resolved": "17%"}}}, "known_limit": "In the comparison with measurements, five of nine films with much La or Zr had a calculated κ of 1.6 to 1.8 times the measured one, though two of LaLuO₃ had a third too little. So a rise in κ that comes from adding either may not be real.", "atoms_in_the_cell": {"Nb": 6, "O": 65, "Zr": 25}, "density_g_per_cm3": 5.485, "youngs_modulus_gpa": 131.489, "mean_coordination": 6.516, "mean_bond_length_angstrom": 2.121, "formation_energy_ev_per_atom": -3.492, "static_dielectric_constant": 25.159, "refractive_index": 2.245, "tauc_gap_ev": 4.363, "bulk_modulus_gpa": 120.611, "shear_modulus_gpa": 49.871, "electronic_dielectric_constant": 4.839, "hse06_gap_between_levels_at_gamma_ev": 4.142, "failures": [], "structure_from_the_learned_potential": {"cubic_cell_side_angstrom": 10.54, "positions_angstrom": {"Nb": [[2.803, 4.958, 0.213], [7.626, 7.798, 9.186], [3.907, 0.009, 1.705], [10.479, 9.347, 8.601], [7.495, 10.52, 0.418], [0.527, 6.896, 4.146]], "O": [[9.081, 7.733, 7.872], [5.883, 3.655, 1.623], [8.792, 1.243, 10.225], [10.51, 5.597, 8.675], [9.651, 3.501, 9.9], [8.874, 3.99, 4.597], [4.32, 2.07, 8.512], [3.095, 4.143, 1.825], [9.806, 9.857, 6.839], [7.971, 5.83, 9.255], [9.928, 0.924, 4.535], [1.998, 2.193, 7.418], [1.342, 5.256, 3.961], [6.906, 1.853, 6.943], [4.529, 8.682, 1.498], [7.219, 6.473, 6.478], [4.244, 9.866, 3.554], [0.991, 5.316, 0.585], [4.348, 1.849, 2.893], [0.581, 0.124, 9.85], [9.964, 1.95, 7.646], [9.633, 6.86, 5.486], [4.593, 4.314, 10.065], [2.402, 4.595, 8.693], [1.655, 7.556, 5.912], [4.292, 0.28, 6.049], [6.942, 3.46, 9.773], [6.829, 8.826, 7.56], [2.155, 0.521, 2.522], [6.611, 0.873, 9.214], [9.301, 8.944, 3.99], [4.287, 9.824, 8.324], [10.025, 0.171, 1.885], [0.998, 7.889, 8.83], [4.646, 7.928, 5.63], [1.415, 8.198, 3.172], [8.349, 3.916, 7.265], [3.004, 9.797, 0.013], [4.149, 3.019, 5.179], [0.478, 4.669, 6.521], [7.165, 10.12, 5.368], [7.586, 9.466, 2.042], [4.198, 6.031, 3.516], [8.696, 9.482, 9.6], [3.398, 5.448, 6.535], [1.873, 10.214, 5.119], [8.132, 4.909, 1.325], [7.246, 2.02, 4.291], [5.743, 6.81, 9.106], [1.55, 2.256, 4.834], [3.435, 6.661, 0.189], [5.684, 0.55, 0.956], [8.747, 7.424, 0.384], [3.522, 1.583, 0.415], [7.803, 1.495, 1.909], [5.613, 4.39, 7.02], [1.664, 10.163, 7.668], [6.937, 7.679, 4.08], [10.095, 3.069, 2.329], [6.412, 4.43, 3.99], [1.439, 2.488, 10.034], [9.8, 6.466, 2.767], [3.47, 7.496, 8.005], [6.386, 8.952, 10.211], [6.275, 6.726, 1.667]], "Zr": [[9.124, 5.713, 7.125], [0.611, 10.046, 3.355], [0.578, 0.914, 6.305], [9.645, 5.541, 0.125], [5.937, 0.097, 7.241], [3.367, 1.149, 4.432], [5.295, 2.307, 10.323], [4.339, 8.356, 9.927], [5.011, 7.759, 3.355], [8.115, 8.373, 5.824], [7.054, 3.5, 5.712], [8.137, 0.296, 3.678], [5.171, 6.462, 7.007], [4.535, 4.022, 3.268], [3.733, 3.528, 7.12], [8.094, 2.334, 8.62], [6.34, 5.254, 0.147], [10.434, 1.785, 0.68], [0.575, 3.516, 8.409], [7.757, 3.383, 2.687], [3.138, 9.062, 6.502], [1.758, 6.327, 7.539], [0.237, 3.599, 4.172], [8.077, 7.463, 2.387], [2.58, 0.875, 9.236]]}}, "structure_relaxed_by_dft": {"cubic_cell_side_angstrom": 10.55, "positions_angstrom": {"Nb": [[2.802, 4.942, 0.205], [7.631, 7.797, 9.177], [3.914, 0.01, 1.707], [10.492, 9.35, 8.627], [7.519, 10.541, 0.42], [0.538, 6.913, 4.144]], "O": [[9.102, 7.726, 7.879], [5.886, 3.653, 1.622], [8.823, 1.238, 10.22], [10.517, 5.588, 8.656], [9.657, 3.513, 9.917], [8.867, 4.018, 4.631], [4.338, 2.067, 8.515], [3.094, 4.135, 1.823], [9.825, 9.853, 6.855], [7.966, 5.837, 9.28], [9.931, 0.912, 4.554], [1.995, 2.19, 7.428], [1.357, 5.273, 3.958], [6.911, 1.858, 6.952], [4.525, 8.682, 1.504], [7.223, 6.493, 6.495], [4.248, 9.877, 3.56], [0.999, 5.321, 0.555], [4.355, 1.838, 2.885], [0.596, 0.14, 9.862], [9.967, 1.956, 7.649], [9.63, 6.875, 5.465], [4.594, 4.309, 10.066], [2.407, 4.585, 8.685], [1.64, 7.557, 5.926], [4.289, 0.282, 6.055], [6.944, 3.467, 9.789], [6.864, 8.856, 7.573], [2.163, 0.518, 2.527], [6.623, 0.87, 9.239], [9.324, 8.953, 3.975], [4.3, 9.824, 8.333], [10.029, 0.189, 1.886], [0.996, 7.894, 8.879], [4.644, 7.932, 5.632], [1.424, 8.216, 3.177], [8.336, 3.936, 7.296], [3.011, 9.806, 0.019], [4.139, 3.014, 5.172], [0.46, 4.648, 6.497], [7.162, 10.135, 5.359], [7.609, 9.475, 2.033], [4.21, 6.021, 3.525], [8.72, 9.477, 9.628], [3.392, 5.449, 6.541], [1.872, 10.216, 5.127], [8.137, 4.923, 1.33], [7.275, 2.031, 4.281], [5.748, 6.825, 9.098], [1.54, 2.254, 4.842], [3.461, 6.64, 0.173], [5.692, 0.54, 0.968], [8.757, 7.426, 0.379], [3.527, 1.584, 0.41], [7.813, 1.506, 1.885], [5.608, 4.397, 7.009], [1.669, 10.161, 7.681], [6.948, 7.695, 4.08], [10.091, 3.091, 2.365], [6.414, 4.428, 3.992], [1.441, 2.509, 10.056], [9.823, 6.476, 2.755], [3.46, 7.508, 8.01], [6.405, 8.953, 10.225], [6.283, 6.728, 1.668]], "Zr": [[9.138, 5.716, 7.095], [0.602, 10.069, 3.362], [0.577, 0.91, 6.323], [9.649, 5.551, 0.121], [5.936, 0.109, 7.249], [3.364, 1.145, 4.431], [5.306, 2.31, 10.349], [4.352, 8.362, 9.953], [5.008, 7.768, 3.365], [8.125, 8.39, 5.829], [7.059, 3.504, 5.72], [8.142, 0.304, 3.679], [5.172, 6.46, 7.007], [4.535, 4.013, 3.267], [3.728, 3.517, 7.125], [8.097, 2.348, 8.633], [6.328, 5.268, 0.15], [10.437, 1.819, 0.699], [0.567, 3.518, 8.414], [7.773, 3.4, 2.696], [3.142, 9.078, 6.509], [1.771, 6.338, 7.557], [0.238, 3.63, 4.226], [8.093, 7.466, 2.386], [2.58, 0.873, 9.255]]}}, "run_times": ["melt and quench on the learned potential PET-MAD-S 1.6 (with VASP's single points, to correct its pressure), 6 runs (96 to 103 atoms): 2,955 to 6,597 s each on 4 vCPUs (AMD EPYC, Intel Xeon).", "r²SCAN+rVV10 relaxation in VASP, 6 runs (96 to 103 atoms): 347 to 979 s each on 16 vCPUs (AMD EPYC, Intel Xeon).", "r²SCAN response to a field in VASP, 4 runs (96 to 103 atoms): 2,160 to 2,934 s each on 16 vCPUs (AMD EPYC).", "r²SCAN+rVV10 force constants in VASP, 4 runs (96 to 103 atoms): 561 to 659 s each on 16 vCPUs (AMD EPYC).", "r²SCAN+rVV10 elastic constants in VASP, 6 runs (96 to 103 atoms): 706 to 2,052 s each on 16 vCPUs (AMD EPYC, Intel Xeon).", "HSE06 levels in VASP, 4 runs (96 to 103 atoms): 186 to 424 s each on 16 vCPUs (AMD EPYC, Intel Xeon).", "r²SCAN optical spectrum in VASP, 4 runs (96 to 103 atoms): 902 to 1,196 s each on 16 vCPUs (AMD EPYC, Intel Xeon)."]}